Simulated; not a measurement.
{"formula": "Sc2CHF", "space_group": "P3m1", "property": "electric field gradients and quadrupole couplings", "method": {"name": "r²SCAN", "program": "dft", "known_error": "In our tests on 74 crystals, 83 quadrupole couplings of various elements lay typically 10% from the measured ones, and within 25% four times in five, though small ones can be far off."}, "notes": ["The gradients are for atoms at rest. Vzz is the tensor's principal value of largest size. A coupling is the size of eQVzz/h, for the isotope's tabulated quadrupole moment Q (Stone, IAEA, INDC(NDS)-0833, 2021). A site's number counts its element's sites in the structure's order.", "Our tests had no ²H. Where water or a CH₃, NH₃ or NH₄ group turns, a measured coupling is an average, and can be far smaller.", "The remaining notes are on the crystal's structure and ground state.", "The gap in r²SCAN is typically 20 to 30% too narrow, by our tests."], "values": {"sites": {"Sc1": {"Vzz_1e21_V_per_m2": 2.31, "asymmetry": 0.0, "Vzz_axis": "along c", "isotope": "45Sc", "quadrupole_coupling_size_MHz": 12.3, "highest_NQR_line_MHz": 2.64}, "Sc2": {"Vzz_1e21_V_per_m2": 1.6, "asymmetry": 0.0, "Vzz_axis": "along c (towards a neighbouring F)", "isotope": "45Sc", "quadrupole_coupling_size_MHz": 8.53, "highest_NQR_line_MHz": 1.83}, "C": {"Vzz_1e21_V_per_m2": 0.06, "asymmetry": 0.0}, "H": {"Vzz_1e21_V_per_m2": -0.25, "asymmetry": 0.0, "isotope": "2H", "quadrupole_coupling_size_MHz": 0.017, "highest_NQR_line_MHz": 0.013}, "F": {"Vzz_1e21_V_per_m2": 0.65, "asymmetry": 0.0}}}, "structure": {"cell": {"a": 3.345, "c": 5.93}, "sites": [["Sc", "1a", 0, 0, 0], ["Sc", "1b", "1/3", "2/3", 0.4206], ["C", "1c", "2/3", "1/3", 0.2035], ["H", "1a", 0, 0, 0.5545], ["F", "1b", "1/3", "2/3", 0.8056]], "relaxed_in": "r²SCAN", "starting_structure": "a calculated one from the Open Quantum Materials Database"}, "ground_state": {"method": "r²SCAN", "program": "dft", "energy_above_hull_meV_per_atom": 25, "magnetic_order": "none"}, "run_times": {"this_property": ["r²SCAN single point with electric field gradients (5 atoms, 847 k-points): 5 s on 4 vCPUs (Intel Xeon)."]}}